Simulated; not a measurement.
{"formula": "ZnInGaO4", "space_group": "R3m", "property": "a dopant's or impurity's charge states, levels and formation energy", "of": {"defect": "Sb on In's site"}, "series": ["Guests on In's site in ZnInGaO4 (R3m)", "Sb on In's site in different crystals"], "results": {"r²SCAN": {"method": {"name": "r²SCAN supercell at one k-point, searched from several starting structures in PBEsol, corrected for its size, and set against HSE06's band edges, with the energies of the states that are stable or nearly so from a larger supercell of 175 atoms", "program": "VASP 6.6.1 for the supercells and the alignment of the band edges, and our DFT code for the host's permittivities, gap in HSE06 and competing phases, with our own scripts for the search, the relaxations and the size correction", "known_error": "As it's run here, against 16 measured levels of s and p elements on a site (12 in Si or Ge), this method was 0.09 eV off on average, or 7% of the gap (34% at worst), where guessing mid-gap is 31% off. That passed our mark. It gave no value for 2 more. The tests of the method as it's run here weren't blind: the calculation, and our rules for which values count, were refined after results on those cases had been seen, though nothing was fitted to them. Formation energies were checked only for 8 interstitial 3d metals in Si, and were 0.43 eV (16%) from measured ones on average, and mostly too low.", "formation_energies": "They are VASP's, all raised by 0.10 eV, which is our DFT code's difference from it on single points at a charge of +2, each with its own elements. That is because VASP's PAW files here are lighter."}, "values": {"host_band_gap_in_HSE06_eV": 3.03, "stable_charges": [2, 1], "further_charges_may_be_stable": true, "transition_levels": [{"charges": "+2/+1", "above_valence_band_eV": null, "below_conduction_band_eV": null}], "formation_energy_with_fermi_level_at_valence_band_top_eV": {"+2": -4.51, "+1": null}, "formation_energy_with_fermi_level_in_mid_gap_eV": -1.48, "growth_for_these_energies": {"favours_the_defect": "most", "chemical_potentials_from_elements_at_0_K_eV": {"Sb": -0.29, "In": -1.38}, "in_equilibrium_with": ["the phases into which the crystal would decompose, in its place", "solid ZnSb₂O₄ from the Materials Project", "solid ZnO from the Materials Project", "solid In₂O₃ from the Materials Project"]}, "unpaired_electrons": {"+2": 0, "+1": 1}}, "bader_charges": {"method": "Bader's partition of r²SCAN's density in our DFT code, on VASP's structures and spins, in units of e. They are usually much smaller than formal charges.", "by_the_cell's_charge": {"+2": {"guest": 3.02, "atom_that_it_replaces": 1.96, "nearest_neighbours": [{"element": "O", "count": 6, "mean_charge": -1.29, "in_the_perfect_crystal": -1.31}]}}}, "second_code": {"method": "Our DFT code repeated the stable states in r²SCAN as single points on VASP's structures and spins, with its own PAW files and its own energies of the elements. It then searched each for a lower electronic state, with the spin free and the atoms held. The structures, the band edges, any change in a larger supercell and any hydrogen-like estimate are taken from the first calculation, so those aren't checked. For a localised carrier only the closed shell at its structure was repeated, since its energy is taken from that.", "formation_energy_from_the_elements_in_mid_gap": {"VASP_eV": -0.49, "dft_eV": -0.39, "difference_as_percent": 20.6}, "search_by_charge": {"+2": "It found no state more than 0.05 eV lower."}}}, "HSE06": {"method": {"name": "HSE06 supercell at one k-point, with the atoms relaxed from where r²SCAN left them after a search in PBEsol, and corrected for its size, with r²SCAN's changes of energy in a larger supercell of 175 atoms", "program": "Our DFT code, after the semilocal runs in VASP 6.6.1, with our own scripts for the search, the relaxations and the size correction", "known_error": "As it's run here, against 18 measured levels of s and p elements on a site (13 in Si or Ge), this method was 0.08 eV off on average, or 9% of the gap (36% at worst), and mostly too high, where guessing mid-gap is 32% off. That passed our mark. The tests of the method as it's run here weren't blind: the calculation, and our rules for which values count, were refined after results on those cases had been seen, though nothing was fitted to them."}, "values": {"host_band_gap_eV": 3.06, "stable_charges": null, "transition_levels": [{"charges": "+2/+1", "above_valence_band_eV": null, "below_conduction_band_eV": null}, {"charges": "+1/0", "above_valence_band_eV": null, "below_conduction_band_eV": null}]}}, "DD-RSH-CAM": {"method": {"name": "DD-RSH-CAM supercell at one k-point, with the atoms relaxed from where r²SCAN left them after a search in PBEsol, and corrected for its size, with r²SCAN's changes of energy in a larger supercell of 175 atoms", "program": "Our DFT code, after the semilocal runs in VASP 6.6.1, with our own scripts for the search, the relaxations and the size correction", "known_error": "As it's run here, against 16 measured levels of s and p elements on a site (13 in Si or Ge), this method was 0.10 eV off on average, or 10% of the gap (42% at worst), and mostly too high, where guessing mid-gap is 31% off. That passed our mark. It gave no value for 2 more. The tests of the method as it's run here weren't blind: the calculation, and our rules for which values count, were refined after results on those cases had been seen, though nothing was fitted to them."}, "values": {"host_band_gap_eV": 4.49, "stable_charges": null, "transition_levels": [{"charges": "+2/0", "above_valence_band_eV": null, "below_conduction_band_eV": null}]}}}, "agreement": "This defect has settled charges or levels only in r²SCAN, so no other functional confirms them.", "formation_energy_from_the_elements_in_mid_gap": {"about": "The guest comes from its element at 0 K, and any atom that it replaces returns to its own, so no compound limits their chemical potentials. The Fermi level is in the middle of HSE06's gap, and each method has its own lowest charge there. The elements have r²SCAN's structures and magnetic orders in each method, but for weak moments and moves worth under 0.05 eV, and any change that r²SCAN found in a larger supercell is added in each. Unless it's noted otherwise, the r²SCAN and rev-vdW-DF2 values are VASP's, shifted by our DFT code's difference from it on single points in r²SCAN. The HSE06 value comes from the same code and supercells as its levels, with no dispersion forces. The rev-vdW-DF2 value comes from single points in VASP on r²SCAN's structures and spins, at each charge within 0.5 eV of the lowest in r²SCAN. HSE06's and rev-vdW-DF2's formation energies haven't been checked against measurements.", "r²SCAN": {"program": "VASP, shifted towards our DFT code", "charge": 2, "energy_eV": -0.39}, "HSE06": {"program": "our DFT code", "charge": 2, "energy_eV": -0.63, "by_charge_with_fermi_level_at_valence_band_top_eV": {"+2": -3.69}}, "rev-vdW-DF2": {"program": "VASP, shifted towards our DFT code", "charge": 2, "energy_eV": -0.53}, "agreement": {"on_the_sign": "they agree", "spread_eV": 0.24, "spread_as_percent_of_the_mean_size": 46}}, "explaining_quantities": {"about": "These are for the first supercell, and the charges that came out stable, except those whose energy is only an estimate. Each functional relaxes from the last one's structure, and stops once it's predicted to gain under 8 meV more (16 in r²SCAN, after its first step), so distances may be a few hundredths of an Å off its own minimum, or still the last one's. One k-point can split bonds that should be equal, by as much as 6% for a soft centre in a narrow gap, and so a splitting of that size doesn't show a real distortion. A guest's move off its site may be false too. Orbitals are Kohn–Sham ones at the supercell's one k-point, which misses the band edges, and count from that functional's own valence-band top with no correction for the cell's charge, so they aren't transition levels. The nearest atoms needn't all be bonded.", "host_band_edges_on_r²SCAN's_structure_with_the_mean_potentials_aligned": {"r²SCAN": {"valence_band_top_eV": 0.0, "conduction_band_bottom_eV": 1.76}, "HSE06": {"valence_band_top_eV": -0.96, "conduction_band_bottom_eV": 2.07}}, "host_static_permittivity_in_r²SCAN_principal_values": [9.4, 9.4, 13.0], "r²SCAN": {"moments_and_shares": "within VASP's atomic spheres", "nearest_atoms_of_the_replaced_atom_Å": {"O": [2.18, 2.19, 2.19, 2.19, 2.19, 2.19]}, "by_charge": {"+2": {"nearest_atoms_Å": {"O": [2.02, 2.02, 2.02, 2.02, 2.02, 2.03]}, "guest_off_its_site_Å": 0.01, "largest_move_of_a_host_atom_Å": 0.18, "the_cell's_moment_μB": 0, "highest_filled_orbital": {"eV": -0.13, "percent_on_the_guest": 0}, "lowest_empty_orbital": {"eV": 2.43, "percent_on_the_guest": 7}}, "+1": {"is_settled": false, "nearest_atoms_Å": {"O": [2.11, 2.11, 2.11, 2.12, 2.12, 2.12]}, "guest_off_its_site_Å": 0.04, "largest_move_of_a_host_atom_Å": 0.1, "percent_of_the_trapped_carrier_on_the_guest": 25}}}, "HSE06": {"moments_and_shares": "Hirshfeld's and Voronoi's, in our DFT code", "nearest_atoms_of_the_replaced_atom_Å": {"O": [2.18, 2.18, 2.18, 2.18, 2.19, 2.19]}, "by_charge": {"+2": {"is_settled": false, "nearest_atoms_Å": {"O": [2.01, 2.01, 2.01, 2.01, 2.01, 2.02]}, "guest_off_its_site_Å": 0.01, "largest_move_of_a_host_atom_Å": 0.19, "the_cell's_moment_μB": 0, "highest_filled_orbital": {"eV": -0.17, "percent_on_the_guest": 0}, "lowest_empty_orbital": {"eV": 3.77, "percent_on_the_guest": 4}}}}, "DD-RSH-CAM": {"moments_and_shares": "Hirshfeld's and Voronoi's, in our DFT code", "nearest_atoms_of_the_replaced_atom_Å": {"O": [2.18, 2.18, 2.18, 2.18, 2.19, 2.19]}, "by_charge": {"+2": {"is_settled": false, "nearest_atoms_Å": {"O": [2.0, 2.0, 2.0, 2.0, 2.0, 2.0]}, "guest_off_its_site_Å": 0.01, "largest_move_of_a_host_atom_Å": 0.2, "the_cell's_moment_μB": 0, "highest_filled_orbital": {"eV": -0.15, "percent_on_the_guest": 0}, "lowest_empty_orbital": {"eV": 5.28, "percent_on_the_guest": 3}}, "0": {"is_settled": false, "nearest_atoms_Å": {"O": [2.21, 2.23, 2.23, 2.28, 2.28, 2.3]}, "guest_off_its_site_Å": 0.11, "largest_move_of_a_host_atom_Å": 0.17, "the_cell's_moment_μB": 0, "highest_filled_orbital": {"eV": 2.67, "percent_on_the_guest": 26}, "lowest_empty_orbital": {"eV": 5.8, "percent_on_the_guest": 3}}}}}, "structure": {"host": {"relaxed_in": "r²SCAN", "relaxed_by": "our DFT code", "cell": {"a": 3.311, "c": 25.765}, "sites": [["Zn", "3a", 0, 0, 0], ["In", "3a", 0, 0, 0.2157], ["Ga", "3a", 0, 0, 0.4317], ["O", "3a", 0, 0, 0.0977], ["O", "3a", 0, 0, 0.3553], ["O", "3a", 0, 0, 0.5074], ["O", "3a", 0, 0, 0.9235]], "starting_structure": "a calculated one from the Materials Project"}, "defect_in_r²SCAN": {"supercell_vectors_Å": [[-4.966, -8.601, 0.0], [4.966, -8.601, 0.0], [-1.655, -4.779, 8.588]], "the_16_nearest_atoms_from_the_guest_by_charge_Å": {"+2": [["O", 0.01, 1.73, -1.04], ["O", -1.49, -0.87, -1.04], ["O", 0.01, -1.74, 1.03], ["O", 1.51, 0.86, 1.03], ["O", -1.5, 0.86, 1.05], ["O", 1.51, -0.87, -1.04], ["O", 0.0, 0.0, -3.12], ["In", -1.65, 2.88, -0.02], ["In", -3.32, -0.01, -0.02], ["In", -1.66, -2.88, -0.02], ["In", 1.67, 2.88, -0.02], ["In", 1.68, -2.89, -0.02], ["In", 3.34, -0.01, -0.02], ["Zn", 0.02, -1.9, 3.06], ["Zn", 1.66, 0.93, 3.06], ["O", 0.02, -0.01, 3.62]], "+1, not settled": [["O", -1.57, -0.91, -1.09], ["O", 1.57, -0.91, -1.09], ["O", 0.0, 1.81, -1.09], ["O", 0.01, -1.86, 1.02], ["O", 1.62, 0.93, 1.02], ["O", -1.61, 0.93, 1.03], ["O", 0.0, 0.0, -3.12], ["In", -1.66, -2.88, -0.05], ["In", -3.33, 0.0, -0.05], ["In", -1.67, 2.88, -0.05], ["In", 1.67, 2.89, -0.05], ["In", 1.67, -2.88, -0.05], ["In", 3.33, 0.0, -0.05], ["O", 0.01, -0.01, 3.56], ["Zn", 1.66, 0.95, 3.01], ["Zn", 0.01, -1.91, 3.01]]}}}, "notes": {"on all the methods": ["Charges from +2 to 0 were calculated, in a supercell of 63 atoms whose images lie 9.9 Å apart. There, at one mean-value k-point, away from Γ, VASP relaxed 29 defect structures with PBEsol, and then, with r²SCAN, the best at each charge that the defect held. A relaxation stops, often at its first step in the second functional, once it is predicted to gain under 4 meV more in the first or 8 meV in the second (16 after its first step), and that gain is counted. One that runs out of steps may have up to 50 meV left. The size correction (after Kumagai and Oba) uses a static permittivity of 9.4 to 13.0 by axis. Of the structures in PBEsol, 16 began from random distortions, at charges of +2 and 0. Where PBEsol left other forms near the best there, the lowest few were relaxed in r²SCAN too. That stage found no clearly lower state that is counted.", "Only the nearest neighbours are listed, so longer bonds may be left out.", "Every value leaves out spin–orbit coupling, which in r²SCAN narrows the host's gap by 0.02 eV (1%).", "The host was relaxed with its symmetry kept. On a coarser k-mesh that both codes took, VASP's gap with the supercell's PAW files differs from our DFT code's in HSE06 by −0.051 eV (−1.7%), and in DD-RSH-CAM by −0.065 eV (−1.5%). The conduction-band bottom is set by our DFT code's gap, so depths below it from VASP's cells would change by as much against VASP's own.", "DD-RSH-CAM's share of exact exchange comes from the electronic permittivity in r²SCAN, and wasn't made self-consistent. Fitted to the screening in the random-phase approximation on r²SCAN's bands, its inverse range is 1.45 Å⁻¹.", "The search can still miss a lower structure. In 91 settled defects of a random sample, twelve further random starting structures at each charge that they held lowered the least energy at some Fermi level by over 0.1 eV in 11, in r²SCAN's first supercell. The median of those falls was 0.4 eV (17% of the gap), and the largest 1.9 eV. Counting unstable charges too, 27 of 424 states fell by over 0.1 eV. This record's values include no such further random structures.", "To scale any error here, 0.1 eV is 3.3% of this crystal's gap in HSE06. The tests and other runs of ours that the methods' notes cite mostly used earlier builds of the programs."], "on r²SCAN": ["Aligned by the mean electrostatic potential, HSE06's valence-band top lies 0.96 eV below r²SCAN's, and its conduction-band bottom 0.32 eV above r²SCAN's, whose gap is 1.76 eV with the supercell's settings. Unless it is said below, a deep level stays put while those edges move, so its depth changes by that edge's shift.", "With r²SCAN, VASP also relaxed the states that are stable or nearly so in a larger supercell, of 175 atoms whose images lie 12.8 Å apart, and corrected them likewise. That changed their energies by −0.03 eV at +2, +0.01 eV at +1 with the electron trapped and −0.03 eV at 0. The results include those changes, while the structures and the relaxation that follows a capture are the first cell's. Any other charge takes the change of the nearest one that was repeated without a trapped carrier. Counting from the valence-band top, the first cell alone gave (+2/+1) at 2.69 eV; (+1/0) not settled. Not all of that is settled.", "It isn't known whether the defect can turn negative.", "At a charge of +2, it has 6 O at 2.02 Å, where In had 6 O at 2.19 Å. At a charge of +1 the defect has the localised electron. 25% of its orbital is on one Sb, with 46% in all on six O nearby. The Sb's 6 bonds to O, of 2.02 Å, lengthen by 0.10 Å.", "These energies put the crystal 22 meV per atom above its competing phases of other formulas, which is within the functional's error, so it is taken as level with them, which narrows the chemical potentials' range or fixes them.", "The following capture's numbers are only for information, and aren't settled, since the energy of one of its two charges isn't. At a charge of +1 the defect can capture a hole from the valence-band top, which frees 2.73 eV. The atoms then move, by 1.4 amu^½ Å in mass-weighted distance, and give 0.97 eV to phonons, so the emission peaks at 1.76 eV. Of that relaxation, 0.34 eV is the correction for the cell's size, mostly for the ions' polarisation beyond it. The motion and its forces are only those within the cell. By the forces that set off that motion, the phonons' mean energy is 63 meV, and so the Huang–Rhys factor is 15. That makes the band 0.58 eV wide at half its height in the cold, and 0.63 eV at 300 K. The two states' parabolas cross 0.80 eV up, which is the classical barrier to capture without light. Any error in HSE06's gap passes into these energies.", "These further numbers aren't settled. By r²SCAN's own states, at +2, +1 and 0, without the trapped one, the metastable (+1/0) lies 0.44 eV below the conduction-band bottom, and (+2/0) lies 0.12 eV below the conduction-band bottom. A carrier in a wide orbital is counted from its band edge there, and moves with it from r²SCAN to HSE06. The energy of so spread an electron depends on the cell. At its one k-point, the perfect crystal's lowest empty level lies 0.97 eV above the conduction-band bottom.", "At a charge of +1 the electron is loosely trapped. In our tests such ones came out up to 1.1 eV deeper than in HSE06, so that charge's energy and levels aren't settled. Whether a charge more negative than +1 is stable isn't known, since that turns on an energy that this method can't give.", "These numbers aren't settled, and are only for information. With the Fermi level at the valence-band top, the formation energy came out at −1.78 eV at a charge of +1 and 1.22 eV or less at 0. A bound isn't a run's energy, but that of the next charge with a weakly bound carrier added. A localised carrier's energy is from an orbital of the distorted cell without it, and moves with its band edge from r²SCAN to HSE06. Counted from the valence-band top, the runs put the level (+2/+1) at 2.73 eV.", "O₂ is taken as no richer than at 1000 K and 1 bar, and all else is at 0 K. With the Fermi level less than 2.25 eV above the valence-band top its energy is below zero, so it would form until it had pushed the Fermi level back.", "HSE06 often makes so wide a gap too narrow, by a few tenths of an eV or, in the widest, by over 2 eV, so levels may lie further from one edge or both than is given, and one just inside the true gap may be missed. The edges' error also passes into the formation energies of charged states, and of those with a shallow or localised carrier.", "The chemical potentials rest on energies at 0 K in r²SCAN, by our DFT code, of the elements, the host and any competing phases, each relaxed within its symmetry and searched for lower magnetic states in small cells. Those phases were picked from lists of known and predicted crystals by earlier calculations and learned potentials' estimates, so one may have been missed. Unmeasured cells that seem to be only the host with a little of the guest weren't counted.", "The formation energy depends only on the difference between the two chemical potentials, and other pairs may give the same."], "on HSE06": ["Our DFT code then relaxed the perfect cell and four of the defect's structures in HSE06, on the same lattice. The perfect cell's atoms moved by up to 0.01 Å, which gained 0.02 eV, and the defect's structures were given the same moves beforehand. The valence-band top and the gap of 3.06 eV are HSE06's by our DFT code for the crystal's own cell, whose atoms were relaxed likewise, but on a k-mesh and with its symmetry kept. That widened the gap by 0.03 eV.", "At each structure's end our DFT code searched for a lower electronic state, with the net spin free. The atoms were held in that search, so it can miss a state that is lower only once they have moved. For the states that count it found none more than 0.03 eV lower.", "With r²SCAN, VASP also relaxed the states that are stable or nearly so in a larger supercell, of 175 atoms whose images lie 12.8 Å apart, and corrected them likewise. That changed their energies by −0.03 eV at +2, +0.01 eV at +1 and −0.03 eV at 0. HSE06 wasn't run in that cell, and its energies at those charges are given the same changes. Any other charge takes the change of the nearest one that was repeated without a trapped carrier. Where its own electron is spread and not trapped, that state takes the change of the one without it.", "As the Fermi level rises through the gap, the defect's charge seems to go from +2 to +1, then 0. (+2/+1) isn't settled: at a charge of +1, the study in r²SCAN, with self-interaction taken out, traps its electron, and the hybrid binds it less than that study does, and by under 0.6 eV if at all, starting from a structure from that study. (+1/0) isn't settled: at a charge of +1, the study in r²SCAN, with self-interaction taken out, traps its electron, and the hybrid binds it less than that study does, and by under 0.6 eV if at all, starting from a structure from that study. It isn't known whether the defect can turn negative.", "Counting from the valence-band top, the study from r²SCAN's energies, in HSE06's gap of 3.03 eV on r²SCAN's structure, has (+2/+1) at 2.73 eV; (+1/0) not settled. That study's energy at a charge of +1 isn't plain r²SCAN's, whose self-interaction tends to spread a carrier. The trapped electron's energy is taken from its orbital, as calculated in the same structure without that carrier. Not all of that study's levels are settled.", "At a charge of +2, it has 6 O at 2.01 Å, where In had 6 O at 2.18 Å.", "The defect's own relaxation in HSE06 gained 0.02 eV at +2 and 0.03 eV at 0. With self-interaction taken out, the study in r²SCAN traps an electron 0.30 eV from the conduction-band bottom, at a charge of +1. Methods can differ by half an eV or more on such a carrier, even on one structure.", "These further numbers aren't settled. A state at a charge of +1 isn't counted, since a carrier is bound less than in r²SCAN with its self-interaction taken out. If it is counted, then by HSE06's own states, at +2, +1 and 0, the metastable (+1/0) lies 0.27 eV below the conduction-band bottom, (+2/0) lies 0.05 eV below the conduction-band bottom and (+2/+1) lies 0.16 eV inside the conduction band. At a charge of +1 another structure lies 0.07 eV lower, but there a carrier has a wide orbital, which in so small a cell gains too much by exchange with itself.", "HSE06 often makes so wide a gap too narrow, by a few tenths of an eV or, in the widest, by over 2 eV, so levels may lie further from one edge or both than is given, and one just inside the true gap may be missed."], "on DD-RSH-CAM": ["Our DFT code then relaxed the perfect cell and four of the defect's structures in DD-RSH-CAM, on the same lattice. The perfect cell's atoms moved by up to 0.02 Å, which gained 0.06 eV, and the defect's structures were given the same moves beforehand. The valence-band top and the gap of 4.49 eV are DD-RSH-CAM's by our DFT code for the crystal's own cell, whose atoms were relaxed likewise, but on a k-mesh and with its symmetry kept. That widened the gap by 0.06 eV. DD-RSH-CAM's share of exact exchange falls from 100% at short range to 24% at long range, which is the inverse of the crystal's electronic permittivity, and is half way between at 0.3 Å.", "At each structure's end our DFT code searched for a lower electronic state, with the net spin free. The atoms were held in that search, so it can miss a state that is lower only once they have moved. For the states that count it found none more than 0.03 eV lower.", "With r²SCAN, VASP also relaxed the states that are stable or nearly so in a larger supercell, of 175 atoms whose images lie 12.8 Å apart, and corrected them likewise. That changed their energies by −0.03 eV at +2, +0.01 eV at +1 and −0.03 eV at 0. DD-RSH-CAM wasn't run in that cell, and its energies at those charges are given the same changes. Any other charge takes the change of the nearest one that was repeated without a trapped carrier. Where its own electron is spread and not trapped, that state takes the change of the one without it.", "As the Fermi level rises through the gap, the defect's charge seems to go from +2 to 0. (+2/0) isn't settled: at a charge of +1, the study in r²SCAN, with self-interaction taken out, traps its electron, and the hybrid binds it less than that study does, and by under 0.6 eV if at all, starting from a structure from that study. Whatever that state's energy, the charges +2 and 0 cross 4.25 eV above the valence-band top and 0.24 eV below the conduction-band bottom. The charge of 0 may not be stable at all, since the state at a charge of +1 may lie lower. No negative state was found to be stable in the gap.", "Counting from the valence-band top, the study from r²SCAN's energies, in HSE06's gap of 3.0 eV, has (+2/+1) at 2.73 eV; (+1/0) not settled. That puts (+2/+1) 0.30 eV below HSE06's conduction-band bottom. That study's energy at a charge of +1 isn't plain r²SCAN's, whose self-interaction tends to spread a carrier. The trapped electron's energy is taken from its orbital, as calculated in the same structure without that carrier. Not all of that study's levels are settled.", "At a charge of +2, it has 6 O at 2.00 Å, where In had 6 O at 2.18 Å. At a charge of 0, it has 6 O at 2.21 to 2.30 Å, where In had 6 O at 2.18 Å.", "In DD-RSH-CAM some of the charge is in a band at a charge of +1, so that state is left out.", "The defect's own relaxation in DD-RSH-CAM gained 0.03 eV at +2 and 0.03 eV at 0. With self-interaction taken out, the study in r²SCAN traps an electron 0.30 eV from the conduction-band bottom, at a charge of +1. Methods can differ by half an eV or more on such a carrier, even on one structure.", "No run was made at a negative charge, since the search stops where PBEsol shows no level of the defect's own for more electrons, so such a state isn't ruled out.", "These further numbers aren't settled. A state at a charge of +1 isn't counted, since some of the charge is in a band. If it is counted, then by DD-RSH-CAM's own states, at +2, +1 and 0, the metastable (+2/+1) lies 0.16 eV below the conduction-band bottom. The energy of so spread an electron depends on the cell. At its one k-point, the perfect crystal's lowest empty level lies 1.03 eV above the conduction-band bottom, and the electron gains up to 0.48 eV by exchange with itself.", "In our tests on oxides of Zn, Cd or main-group metals, DD-RSH-CAM's gap was usually wider than the measured one, in nine of them by 0.7 eV on average. So this gap may be too wide, and levels may lie nearer one edge or both than is given."]}, "run_times": ["HSE06 single point, with a search for lower states, in our DFT code (63 atoms): 171 s on 8 vCPUs (AMD EPYC).", "HSE06 relaxation, with a search for lower states, in our DFT code (63 atoms): 124 s on 8 vCPUs (AMD EPYC).", "HSE06 band edges of the host in our DFT code (7 atoms): 11 s on 16 vCPUs (AMD EPYC).", "HSE06 relaxation of the host's own cell in our DFT code (7 atoms): 36 s on 8 vCPUs (AMD EPYC).", "HSE06 band edges of the host in our DFT code (7 atoms): 19 s on 8 vCPUs (AMD EPYC).", "HSE06 relaxation, with a search for lower states, in our DFT code, 4 runs (63 atoms): 14 to 23 s each on one H200.", "DD-RSH-CAM single point, with a search for lower states, in our DFT code (63 atoms): 296 s on 8 vCPUs (AMD EPYC).", "DD-RSH-CAM relaxation, with a search for lower states, in our DFT code (63 atoms): 214 s on 8 vCPUs (AMD EPYC).", "DD-RSH-CAM band edges of the host in our DFT code (7 atoms): 19 s on 16 vCPUs (AMD EPYC).", "DD-RSH-CAM relaxation of the host's own cell in our DFT code (7 atoms): 60 s on 8 vCPUs (AMD EPYC).", "DD-RSH-CAM band edges of the host in our DFT code (7 atoms): 63 s on 8 vCPUs (Intel Xeon).", "DD-RSH-CAM relaxation, with a search for lower states, in our DFT code, 4 runs (63 atoms): 23 to 36 s each on one H200.", "HSE06 single point of a reference in our DFT code, 2 runs (1 to 2 atoms): 26 to 36 s each on 8 vCPUs (AMD EPYC).", "r²SCAN single point, with a search for lower states, in our DFT code, 3 runs (63 atoms): 30 to 39 s each on 8 vCPUs (AMD EPYC).", "r²SCAN single point of a reference in our DFT code, 2 runs (1 to 2 atoms): 4 to 5 s each on 8 vCPUs (AMD EPYC)."]}